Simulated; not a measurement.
{"property": "core-level binding energies and their shifts (XPS)", "surface": "bare NiSi(010), in the setting Pnma, whose b is the shortest axis", "species": "BCl3 (boron trichloride), adsorbed whole. Its B is bonded to 1 Si of the surface; 1 of its Cl is bonded to 1 Ni of the surface; 1 of its Cl is bonded to 1 Si of the surface.", "structure_from": "r²SCAN+rVV10 in our DFT code relaxed it, after a search with a learned potential. It's the lowest structure found in which the adsorbate stays whole, but the search also met a lower product of a reaction. In that functional it lies at -1.64 eV from the clean slab and the free adsorbate.", "series": ["Core levels after adsorption of chlorinating gases on bare NiSi(010), in the setting Pnma, whose b is the shortest axis, changing the gas", "Core levels after adsorption of compounds of B on bare NiSi(010), in the setting Pnma, whose b is the shortest axis, changing the ligands", "Core levels after adsorption of the compounds MCl3 on bare NiSi(010), in the setting Pnma, whose b is the shortest axis, changing the central atom M", "Core levels after adsorption of BCl3 on bare silicides and aluminides, changing the compound"], "slab": "The slab was cut from the bulk crystal, with 5 atomic layers. The lowest 2 are held at the bulk's places. Here its cell has 40 Ni, 40 Si, B and 3 Cl in all, on 1.13 nm², which makes 0.89 of the added species per nm². This five-layer slab takes a (1×2) distortion of up to 0.5 Å, which is calculated and not a measured one, and an adsorbate can change it. The clean face is metastable, as a rearranged form of a slab of 80 atoms lies about 0.1 eV lower in r²SCAN+rVV10.", "definition": "A binding energy is the energy that takes one electron out of that atom's core shell, with the other electrons relaxed and the nuclei held, as in the main line of an X-ray photoelectron spectrum (XPS). It counts from the Fermi level. For a shift from a gas, the clean face's work function is added. A shift is this line less the other, so that a positive one is a higher binding energy. Its initial-state part is the change in the depth of the shell's Kohn–Sham level without a hole, and its final-state part is the rest, which is negative where the hole is better screened. Satellites, multiplets and vibrations are left out.", "method": "Plane-wave PAW DFT in VASP 6.6.1, in r²SCAN, RPBE and PBEsol, all on that one structure, with a cutoff of 450 eV, real-space projectors, Gaussian smearing of 0.15 eV, a shifted 3×3 mesh, and the Coulomb kernel cut off across the vacuum. The PAW files are Ni, Si_GW, B and Cl_GW. Each energy is the difference of two self-consistent total energies, with and without the hole (ΔSCF). The hole is spherical and has no spin, and the rest of the core is frozen. The runs have no spin. The electron goes to the Fermi level. Our own classical correction, for a charge and its mirror image with the calculated dipole, takes out the repulsion of the hole's periodic images. Charges are Bader's, from critic2, and count the hole's own. They're only a rough guide to a shift, since a hole makes its atom's basin swell, and the border between two atoms of one element moves easily. So a species' gain of Bader electrons overstates what the hole draws from the slab, most of all where its atom is bonded to the surface. A bond here is a distance within about 0.4 Å of the sum of two covalent radii.", "scale": "The calculation gives only differences, so each functional is made to match one measured line of each element, which no shift depends on: B 1s at 199.98 eV in BCl3 gas (as given by Beach, 1985); Cl 2p3/2 at 207.39 eV in HCl gas (as given by Beach, 1985); Ni 2p3/2 at 852.8 eV from the Fermi level in NiAl (as given by Hsu et al., 1988); Si 2p3/2 at 107.1 eV in SiH4 gas (our estimate from the 107.3 eV that Ozaki et al., 2016 give for Si 2p, which we take for the doublet's centre).", "known_errors": "Our lab check was on faces of metals, clean and with atoms or small molecules. r²SCAN missed 19 measured shifts of the substrate's own top atoms by 0.07 eV on average, or 20% of their mean size (RPBE by 0.06 eV and PBEsol by 0.06 eV), and by 0.1 at most, and had the right sign in 15 of the 15 of 0.2 eV or more. It missed 34 binding energies by 0.20 eV on average, or 0.05% (RPBE by 0.26 eV and PBEsol by 0.27 eV), and by 0.7 at most. In a change of those from one species or surface to another it missed by 0.29 eV, or 23% of the changes' mean size. That met our own marks. It had no case like this one, with such a species on this sort of substrate, so these values' errors may be larger. The scale of Ni is set in a metallic crystal, and carries over to other materials less well. On such scales r²SCAN's binding energies of gases were off from measurements by -0.1 to +0.1 eV for Sn, -1.2 to -0.3 eV for Ti, -1.1 to -0.3 eV for Cr, +0.3 to +0.4 eV for Fe and +0.2 to +0.9 eV for Co (at most 0.3%), and no other element was tested. A distance between such a line and another element's has that error too, and shifts between like compounds should be surer. On the molecules by which we chose the PAW files, r²SCAN's shifts differed on average from those of all-electron PySCF, whose whole core relaxes, by 0.10 eV for B (3%; 5 molecules; 0.12 eV in the final-state part alone), 0.09 eV for Cl (3%; 7 molecules; 0.03 eV in the final-state part alone), 0.08 eV for Ni (8%; 3 molecules; 0.23 eV in the final-state part alone) and 0.18 eV for Si (7%; 6 molecules; 0.11 eV in the final-state part alone). In tests on Al, Cu or Ru, a line moved by 0.02 eV on average and 0.07 at most with the holes twice as far apart, at the same coverage (6 holes, in PBEsol); by 0.01 eV on average and 0.02 at most with a finer k-mesh (6 holes, in PBEsol); by 0.04 eV on average and 0.14 at most with a cutoff of 600 eV and exact projectors (6 holes, in r²SCAN). At the top of a tall species the holes' distance moved one by 0.11 eV. No thicker slab of a metal was tested. No shift of a surface species from a free molecule was checked against measurements, and such a one also has the error of the face's vacuum level. The lines are for this coverage, and include the field of the species in the other cells. In three PBEsol tests outside metals, a quarter of the coverage moved a line by 0.14 to 0.37 eV, or 14 to 27% of the species' change to the vacuum level. A line also depends on its structure: bonds 0.02 Å shorter moved one molecule's Hf 4f by 0.22 eV.", "substrate": {"about": "Its own lines are of a hole in a supercell of 96 atoms of the bulk crystal, at the slab's calculated lattice. The scales' crystals have lattices of their own, so even a pure metal's line can differ a little from the one that sets its scale.", "binding_energy_eV": {"Ni 2p3/2": {"r²SCAN": 853.74, "RPBE": 853.68, "PBEsol": 853.66}, "Si 2p3/2": {"r²SCAN": 99.57, "RPBE": 99.68, "PBEsol": 99.77}}, "clean_face's_work_function_eV": {"r²SCAN": 4.72, "RPBE": 4.54, "PBEsol": 4.73}, "work_function_with_the_species_in_r²SCAN_eV": 5.05}, "lines": [{"line": "B 1s", "atom": "B1", "which_is": "B in BCl3, bonded to 3 Cl, and to Si of the surface", "atoms_like_it_with_itself": 1, "bond_lengths_ang": {"Cl": [1.79, 1.9, 2.05], "surface Si": [2.08]}, "height_over_the_clean_face's_outermost_heavy_atom_ang": 2.0, "binding_energy_eV": {"r²SCAN": 191.28, "RPBE": 191.53, "PBEsol": 191.49}, "shifts": [{"from": "free BCl3's B bonded to 3 Cl", "eV": {"r²SCAN": -3.98, "RPBE": -3.91, "PBEsol": -3.76}, "initial-state_part_in_r²SCAN_eV": -1.05, "final-state_part_in_r²SCAN_eV": -2.93}], "in_r²SCAN": {"bader_charge_without_and_with_the_hole_e": [0.92, -0.1], "species'_gain_of_bader_electrons_with_the_hole": 0.78, "correction_for_the_hole's_images_already_included_eV": -0.02}}, {"line": "Cl 2p3/2", "atom": "Cl2", "which_is": "Cl in BCl3, bonded to B, and to Si of the surface", "atoms_like_it_with_itself": 1, "bond_lengths_ang": {"B": [2.05], "surface Si": [2.29]}, "height_over_the_clean_face's_outermost_heavy_atom_ang": 2.0, "binding_energy_eV": {"r²SCAN": 199.44, "RPBE": 199.44, "PBEsol": 199.46}, "shifts": [{"from": "free BCl3's Cl bonded to B", "eV": {"r²SCAN": -2.71, "RPBE": -2.81, "PBEsol": -2.67}, "initial-state_part_in_r²SCAN_eV": 0.4, "final-state_part_in_r²SCAN_eV": -3.11}], "in_r²SCAN": {"bader_charge_without_and_with_the_hole_e": [-0.69, -0.08], "species'_gain_of_bader_electrons_with_the_hole": 0.49, "correction_for_the_hole's_images_already_included_eV": -0.02}}, {"line": "Cl 2p3/2", "atom": "Cl3", "which_is": "Cl in BCl3, bonded to B, and to Ni of the surface", "atoms_like_it_with_itself": 1, "bond_lengths_ang": {"B": [1.9], "surface Ni": [2.4]}, "height_over_the_clean_face's_outermost_heavy_atom_ang": 2.1, "binding_energy_eV": {"r²SCAN": 199.23, "RPBE": 199.26, "PBEsol": 199.29}, "shifts": [{"from": "free BCl3's Cl bonded to B", "eV": {"r²SCAN": -2.93, "RPBE": -2.99, "PBEsol": -2.85}, "initial-state_part_in_r²SCAN_eV": -0.05, "final-state_part_in_r²SCAN_eV": -2.88}], "in_r²SCAN": {"bader_charge_without_and_with_the_hole_e": [-0.66, -0.06], "species'_gain_of_bader_electrons_with_the_hole": 0.51, "correction_for_the_hole's_images_already_included_eV": -0.03}}, {"line": "Cl 2p3/2", "atom": "Cl4", "which_is": "Cl in BCl3, bonded to B", "atoms_like_it_with_itself": 1, "bond_lengths_ang": {"B": [1.79]}, "height_over_the_clean_face's_outermost_heavy_atom_ang": 3.5, "binding_energy_eV": {"r²SCAN": 199.25, "RPBE": 199.29, "PBEsol": 199.28}, "shifts": [{"from": "free BCl3's Cl bonded to B", "eV": {"r²SCAN": -2.91, "RPBE": -2.95, "PBEsol": -2.86}, "initial-state_part_in_r²SCAN_eV": -0.77, "final-state_part_in_r²SCAN_eV": -2.14}], "in_r²SCAN": {"bader_charge_without_and_with_the_hole_e": [-0.71, -0.02], "species'_gain_of_bader_electrons_with_the_hole": 0.51, "correction_for_the_hole's_images_already_included_eV": -0.13}}, {"line": "Ni 2p3/2", "atom": "Ni5", "which_is": "surface Ni bonded to 4 Si, and to Cl of the species", "atoms_like_it_with_itself": 1, "bond_lengths_ang": {"Si": [2.25, 2.26, 2.28, 2.38], "species Cl": [2.4]}, "height_over_the_clean_face's_outermost_heavy_atom_ang": 0.1, "binding_energy_eV": {"r²SCAN": 852.91, "RPBE": 852.86, "PBEsol": 852.86}, "shifts": [{"from": "the substrate's own line", "eV": {"r²SCAN": -0.83, "RPBE": -0.82, "PBEsol": -0.8}, "initial-state_part_in_r²SCAN_eV": -0.81, "final-state_part_in_r²SCAN_eV": -0.02}], "in_r²SCAN": {"bader_charge_without_and_with_the_hole_e": [-0.33, 0.04], "correction_for_the_hole's_images_already_included_eV": 0.0}}, {"line": "Si 2p3/2", "atom": "Si6", "which_is": "surface Si bonded to 4 Ni and Si, and to Cl of the species", "atoms_like_it_with_itself": 1, "bond_lengths_ang": {"Ni": [2.26, 2.34, 2.35, 2.38], "Si": [2.46], "species Cl": [2.29]}, "height_over_the_clean_face's_outermost_heavy_atom_ang": 0.0, "binding_energy_eV": {"r²SCAN": 99.88, "RPBE": 99.94, "PBEsol": 100.05}, "shifts": [{"from": "the substrate's own line", "eV": {"r²SCAN": 0.31, "RPBE": 0.26, "PBEsol": 0.28}, "initial-state_part_in_r²SCAN_eV": 0.29, "final-state_part_in_r²SCAN_eV": 0.02}], "in_r²SCAN": {"bader_charge_without_and_with_the_hole_e": [0.69, -0.08], "correction_for_the_hole's_images_already_included_eV": 0.0}}, {"line": "Si 2p3/2", "atom": "Si7", "which_is": "surface Si bonded to 4 Ni and Si, and to B of the species", "atoms_like_it_with_itself": 1, "bond_lengths_ang": {"Ni": [2.31, 2.41, 2.42, 2.47], "Si": [2.51], "species B": [2.08]}, "height_over_the_clean_face's_outermost_heavy_atom_ang": 0.2, "binding_energy_eV": {"r²SCAN": 99.0, "RPBE": 99.12, "PBEsol": 99.24}, "shifts": [{"from": "the substrate's own line", "eV": {"r²SCAN": -0.57, "RPBE": -0.56, "PBEsol": -0.53}, "initial-state_part_in_r²SCAN_eV": -0.61, "final-state_part_in_r²SCAN_eV": 0.04}], "in_r²SCAN": {"bader_charge_without_and_with_the_hole_e": [0.7, -0.45], "correction_for_the_hole's_images_already_included_eV": 0.0}}], "agreement_of_the_functionals": {"shifts_whose_sign_they_agree_on": 7, "shifts_whose_sign_they_disagree_on": 0, "their_mean_span": "0.10 eV, or 5% of the shifts' mean size"}, "clean_face's_top_atoms'_binding_energies_in_r²SCAN_eV": ["Si bonded to 4 Ni and Si, 0.0 Å deep: 98.99", "Ni bonded to 4 Si, 0.0 Å deep: 852.90", "Si bonded to 5 Ni, 0.0 Å deep: 99.49", "Ni bonded to 5 Si, 0.1 Å deep: 852.82", "Ni bonded to 6 Si, 1.4 Å deep: 853.49", "Si bonded to 6 Ni and Si, 1.7 Å deep: 99.35", "Ni bonded to 6 Si, 2.0 Å deep: 853.55"], "structure": {"about": "In Å, with z along the outward normal. The atoms with lines are numbered, and the rest of the species and the slab's nearest atoms follow.", "cell_ang": [[10.179, 0.0, 0.0], [0.0, 11.095, 0.0], [0.0, 0.0, 21.0]], "atoms": ["B1 0.00 0.00 0.00", "Cl2 2.02 0.34 -0.01", "Cl3 -0.61 1.80 0.13", "Cl4 -0.38 -0.92 1.49", "Ni5 0.19 2.95 -1.82", "Si6 1.93 1.50 -1.98", "Si7 -0.54 -0.97 -1.76", "Si 1.17 3.94 -3.59", "Si -1.21 2.15 -3.43", "Ni -2.24 -2.53 -1.95", "Ni 2.82 3.66 -2.09", "Ni 0.38 0.51 -3.44", "Ni 2.90 -0.12 -3.43", "Si -0.49 5.22 -1.97", "Ni -2.15 -0.08 -3.30", "Si 3.85 2.09 -3.40", "Ni 0.26 -3.29 -2.05", "Si 1.21 -1.68 -3.40", "Ni -2.28 3.73 -2.09", "Si 1.97 1.04 -5.20", "Si -1.31 -3.55 -3.65", "Si -3.15 1.55 -2.01", "Ni 0.29 2.55 -5.22", "Si -0.58 -0.64 -5.17", "Si 4.50 -1.19 -2.06"]}, "run_times": ["the ground state of a slab in VASP, in PBEsol and then RPBE and then r²SCAN (84 atoms): 1,299 s on 16 vCPUs (AMD EPYC).", "a core hole of a slab in VASP, in PBEsol and then RPBE and then r²SCAN, 7 runs (84 atoms): 1,311 to 3,229 s each on 16 vCPUs (AMD EPYC, Intel Xeon)."]}